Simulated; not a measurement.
{"material": "amorphous Ta₅₃La₄₇ oxide", "family": "amorphous high-κ oxides", "design": {"base": "Ta", "second": "La", "second_percent": 47, "third": null, "third_percent": 0, "fourth": null, "fourth_percent": 0, "nitrogen": 0}, "nominal_atomic_percent": {"La": 15.51, "O": 67.0, "Ta": 17.49}, "method": "The learned potential PET-MAD-S 1.6 cooled 6 melts of about 101 atoms (starting temperature 4200 to 4400 K) at 92 to 96 K/ps, with its pressure corrected to DFT's, to 45% of their starting temperature, and then to 300 K in a few ps. r²SCAN+rVV10 then relaxed each glass's atoms and volume at 0 K. Springs kept the hot anions from pairing. So fast a quench leaves more disorder than a real glass has, and the composition may really crystallise or unmix. VASP then calculated the cells in r²SCAN+rVV10 at one k-point, without spin. A cell counts as relaxed if no force is over 0.15 eV/Å. A learned potential proposes how the ions follow a strain or a field, and directions in which it slides are pinned. That can leave one cell's modulus a fifth too high. The moduli are Voigt's averages, an upper bound. Neighbours are counted within 1.32 times the cation's usual distance to its three nearest anions, and their means are over the cations. The mean bond length averages each kind of bond's median. The formation energy is from the elements' crystals and molecules, whose runs had their own cutoff and k-meshes, with no correction. The electrons' responses are plain r²SCAN's. The spectrum is of independent electrons on a finer mesh, with the empty bands raised by HSE06's shift. Tauc's line is fitted where α is 30,000 to 200,000 per cm, and no gap is given where it ends well below the cells' lowest transitions. The index is at 633 nm, from ε∞ in a finite field, with that spectrum's dispersion.", "check_against_measurements": {"summary": "Against measurements on dense films and bulk glasses of oxides and oxynitrides, this method's mean error, and its root-mean-square error in a change, were: density 1% low and 5% (45 cases); Young's modulus 18% low and 21% (29 cases); index 1% high and 3% (34 cases); dielectric constant κ 3% low and 37% (76 cases); Tauc gap 13% low and 23% (31 cases, and 1 with no value). Over amorphous materials of all sorts, they were 1% high and 2% for 50 bond lengths, and 1% high and 13% for 53 coordination numbers. No formation energy or thermal conductivity was compared.", "properties": {"density": {"bar": "met", "least_change_taken_as_resolved": "12%"}, "Young's modulus": {"bar": "missed, with an error in a change of 21% (23% among films), against a bar of 11% and 64% for predicting no change", "least_change_taken_as_resolved": "26%"}, "refractive index": {"bar": "missed, with an error in a change of 4.1% among films, against a bar of 3.5% and 19% for predicting no change", "least_change_taken_as_resolved": "7%"}, "dielectric constant κ": {"bar": "missed, with an error in a change of 37% (45% among films), against a bar of 15% and 90% for predicting no change", "least_change_taken_as_resolved": "57%"}, "Tauc gap": {"bar": "missed, with an error in a change of 23%, against a bar of 9% and 39% for predicting no change", "least_change_taken_as_resolved": "26%"}, "mean bond length": {"bar": "missed, with an error in a change of 2.7% among films, against a bar of 2% and 22% for predicting no change", "least_change_taken_as_resolved": "4%"}, "mean coordination number": {"bar": "missed, with an error in a change of 13% (15% among films), against a bar of 10% and 69% for predicting no change", "least_change_taken_as_resolved": "17%"}}}, "known_limit": "In the comparison with measurements, five of nine films with much La or Zr had a calculated κ of 1.6 to 1.8 times the measured one, though two of LaLuO₃ had a third too little. So a rise in κ that comes from adding either may not be real.", "density_g_per_cm3": {"mean": 7.343, "standard_error": 0.048, "cells": 6}, "youngs_modulus_gpa": {"mean": 84.218, "standard_error": 2.965, "cells": 6}, "refractive_index": {"mean": 2.075, "standard_error": 0.006, "cells": 4}, "static_dielectric_constant": {"mean": 21.526, "standard_error": 0.531, "cells": 4}, "tauc_gap_ev": {"mean": 5.135, "standard_error": 0.07, "cells": 4}, "mean_coordination": {"mean": 6.615, "standard_error": 0.056, "cells": 6}, "mean_bond_length_angstrom": {"mean": 2.265, "standard_error": 0.006, "cells": 6}, "formation_energy_ev_per_atom": {"mean": -3.429, "standard_error": 0.005, "cells": 6}, "reuss_lower_bound_on_youngs_modulus_gpa": 72.91, "neighbours": {"La": {"O": {"number": 7.691, "median_distance_angstrom": 2.516}}, "O": {"La": {"number": 1.781, "median_distance_angstrom": 2.516}, "Ta": {"number": 1.478, "median_distance_angstrom": 1.962}}, "Ta": {"O": {"number": 5.66, "median_distance_angstrom": 1.962}}}, "spectrum": {"note": "Near and below the gap it includes the defect states that so fast a quench leaves.", "photon_energy_ev": [4.1, 4.6, 5.1, 5.6, 6.1, 6.6, 7.1, 7.6, 8.1], "epsilon_2": [0.0, 0.0, 0.038, 0.501, 2.107, 4.116, 5.376, 5.243, 4.746]}, "notes_on_the_results": {"remarks": ["HSE06's highest filled and lowest empty levels at Γ, which may be a defect's, lie 4.81, 4.98, 5.24, 4.90 eV apart in the cells. It puts the six levels on each side of the gap 1.09 eV further apart, on average, than r²SCAN does.", "Tauc's line is fitted to the cells' mean r²SCAN spectrum of independent electrons, raised by that much, where α is 30,000 to 200,000 cm⁻¹. α first reaches 10,000 cm⁻¹ at 5.25 eV and 100,000 cm⁻¹ at 5.80 eV.", "The cells' own indices are 2.093, 2.074, 2.069, 2.063, and those cells' mean density is 7.334 g/cm³."]}, "run_times": ["melt and quench on the learned potential PET-MAD-S 1.6 (with VASP's single points, to correct its pressure), 6 runs (97 to 103 atoms): 5,415 to 10,249 s each on 4 vCPUs (AMD EPYC, Intel Xeon).", "r²SCAN+rVV10 relaxation in VASP, 6 runs (97 to 103 atoms): 1,253 to 5,724 s each on 16 vCPUs (AMD EPYC, Intel Xeon).", "r²SCAN response to a field in VASP, 4 runs (97 to 103 atoms): 2,781 to 4,690 s each on 16 vCPUs (AMD EPYC).", "r²SCAN+rVV10 force constants in VASP, 4 runs (97 to 103 atoms): 1,028 to 1,327 s each on 16 vCPUs (AMD EPYC).", "r²SCAN+rVV10 elastic constants in VASP, 6 runs (97 to 103 atoms): 1,438 to 5,231 s each on 16 vCPUs (AMD EPYC, Intel Xeon).", "HSE06 levels in VASP, 4 runs (97 to 103 atoms): 390 to 708 s each on 16 vCPUs (AMD EPYC, Intel Xeon).", "r²SCAN optical spectrum in VASP, 4 runs (97 to 103 atoms): 1,143 to 1,573 s each on 16 vCPUs (AMD EPYC).", "r²SCAN response to a field in VASP (again, by damped steps, as the Born charges had missed their sum rule) (103 atoms): 4,617 s on 16 vCPUs (AMD EPYC)."]}